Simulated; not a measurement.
{"formula": "RaMg2Bi2", "space_group": "P-3m1", "property": "relaxed structure and formation energy", "method": {"name": "r²SCAN+rVV10", "program": "dft", "known_error": "On compounds with a large volume per atom in our tests, it missed measured formation enthalpies by 0.06 eV per atom and volumes by 1.7% on average."}, "notes": ["A learned potential took the relaxation's first steps, and DFT finished it. No distortion of lower symmetry was looked for, except any that an order of spins or orbitals brings, so the crystal may be unstable against one.", "The values with spin–orbit coupling rest on a further run, with no atom moved. All the others leave it out. In our tests on four compounds of Pb, formation energies lay 0.12 eV per atom below measured enthalpies on average without the coupling, and 0.03 below with it.", "The hull is built from a list of measured and predicted phases of these elements, in the same method. Most of those were relaxed by a learned potential and then loosely by DFT, which in a few left the potential's cell as it was.", "Without spin–orbit coupling, which lowers free atoms of Tl, Pb, Bi and Po, the cohesive energy is too high.", "The formation energy is relative to bcc Ra, hcp Mg and rhombohedral Bi.", "Our list of phases has no other structure of this formula, so none was compared.", "Nearly all the compounds of Ra from which the hull is built are copies of like elements' compounds, so a missing competing phase is likelier than usual.", "Radium has no stable isotope, so this crystal is radioactive.", "Its two gaps alone don't show whether spin–orbit coupling has inverted the bands.", "Without spin–orbit coupling, the gap in r²SCAN+rVV10 of a compound of Pb, Bi or Po can be far wider than the real one, as it is in PbTe and Bi₂Te₃.", "With spin–orbit coupling a gap in r²SCAN+rVV10 is usually too narrow, unless the bands are inverted, so it needn't be nearer the real one than the gap without."], "structure": {"cell": {"a": 4.895, "c": 8.47}, "sites": [["Ra", "1a", 0, 0, 0], ["Mg", "2d", "1/3", "2/3", 0.3802], ["Bi", "2d", "1/3", "2/3", 0.7288]], "relaxed_in": "r²SCAN+rVV10", "before_relaxation": {"source": "a guess, made by putting other elements into another crystal's structure, with its cell estimated from like compounds, by learned potentials and a fit to DFT's volumes", "space_group": "P-3m1", "cell": {"a": 4.916, "c": 8.723}, "sites": [["Ra", "1a", 0, 0, 0], ["Mg", "2d", "1/3", "2/3", 0.3836], ["Bi", "2d", "1/3", "2/3", 0.7232]]}}, "values": {"formation_energy_eV_per_atom": -0.738, "energy_above_hull_meV_per_atom": 0, "cohesive_energy_eV_per_atom": 2.82, "band_gap_eV": 0.83, "gap_is_direct": true, "least_direct_gap_eV": 0.83, "density_g_per_cm3": 6.54, "volume_Å3_per_atom": 35.15, "magnetic_order": "none", "formation_energy_with_spin_orbit_eV_per_atom": -0.717, "band_gap_with_spin_orbit_eV": 0.27, "least_direct_gap_with_spin_orbit_eV": 0.27, "dimensions_of_bonding": 3, "is_polar": false, "nearest_neighbours_Å": {"Mg–Bi": 2.95, "Ra–Bi": 3.64}, "neighbours": {"Ra": "6 Bi at 3.64 Å [octahedron, angles 84 to 96°]", "Mg": "4 Bi (1 at 2.95 and 3 at 2.97 Å) and 3 Mg at 3.48 Å", "Bi": "4 Mg (1 at 2.95 and 3 at 2.97 Å) and 3 Ra at 3.64 Å"}, "lowest_mixture_of_other_formulas": [{"formula": "Ra2Mg2Bi3", "space_group": "C2/m", "share_of_atoms": 0.7, "formation_energy_eV_per_atom": -0.807, "structure_is_by_analogy": true}, {"formula": "Mg3Bi2", "space_group": "P-3m1", "share_of_atoms": 0.25, "formation_energy_eV_per_atom": -0.31, "structure_is_from": "the Materials Project"}, {"formula": "Mg", "share_of_atoms": 0.05}], "energy_above_that_mixture_meV_per_atom": -96}, "notes_on_the_results": {"notes": ["The relaxed crystal is itself among the listed phases, one built by analogy with a form of BaMg₂Bi₂.", "No moments survive from a start with parallel spins.", "The band gap is direct, at Γ."]}, "run_times": {"relaxation_and_ground_state": ["The learned potential PET-MAD, first guess at the structure, which DFT may not use (5 atoms): 10 s on 4 vCPUs (AMD EPYC).", "r²SCAN+rVV10 single point, 2 runs (5 atoms, 75 k-points): 11 s and 36 s (spin-polarised) on 4 vCPUs (Intel Xeon).", "r²SCAN+rVV10 relaxation (5 atoms, 144 k-points, 7 steps): 2.0 min on 4 vCPUs (Intel Xeon).", "r²SCAN+rVV10 relaxation (5 atoms, 288 k-points, 3 steps): 18 s on 16 vCPUs (Intel Xeon).", "r²SCAN+rVV10 single point with band energies, 2 runs (5 atoms, 196 k-points): 18 s (bands at 4 k-points) and 23 s (bands at 125 k-points) on 4 vCPUs (Intel Xeon).", "r²SCAN+rVV10+SOC single point with band energies (5 atoms, 75 k-points, bands at 9 k-points): 53 s on 4 vCPUs (Intel Xeon).", "r²SCAN+rVV10+SOC single point with band energies (5 atoms, 75 k-points, with a search for the band edges over many further k-points): 52 s on 16 vCPUs (Intel Xeon).", "Together these used 37 vCPU-minutes."]}}